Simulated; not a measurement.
{"defect": "interstitial H", "place": "5.8 Å into the amorphous HfO₂ from interface 1, amorphous HfO₂ under amorphous Al₂O₃", "stack": "amorphous HfO₂ on amorphous Al₂O₃", "series": ["interstitial H beside site 90 in a stack of amorphous HfO₂ on amorphous Al₂O₃, and in stacks made from the same glass, by the share of Zr among Hf and Zr", "interstitial H in a stack of amorphous HfO₂ on amorphous Al₂O₃, by its depth at interface 1, amorphous HfO₂ under amorphous Al₂O₃"], "model": "The clean cell has 250 atoms and is 11.0 × 11.0 Å in the plane. It repeats 12 Å of amorphous HfO₂ and 11 Å of amorphous Al₂O₃, with no vacuum. The periodic stack has 12 Å of amorphous HfO₂ and 11 Å of amorphous Al₂O₃, with two abrupt interfaces and no hydrogen. Both glasses were melted and quenched together, with walls to keep their cations from mixing, on the learned potential NEP89, and then annealed on the learned potential PET-MAD, while a restraint kept the layers from polarising along the normal. This one was chosen from 8 that r²SCAN relaxed, by their energies, gaps, built-in fields and odd coordinations. r²SCAN aged it by keeping whichever of 210 local disturbances lowered it, and relaxed its atoms and its period at a fixed area. It is one model of many possible local structures.", "method": "Plane-wave PAW DFT in our DFT code, with waves that fade out about a cutoff of 510 eV and end at 561, the one k-point (¼, ¼, ¼) and 0.01 eV of Gaussian smearing. The meta-GGA r²SCAN and the screened hybrid HSE06 each relaxed all the atoms, at a fixed lattice. The learned potential PET-MAD, which knows no charge, relaxed 70 starts near this site and proposed 30 forms. Rough neutral single points, and then the relaxed states' orbitals, suggested which charges could be stable with the Fermi level between about -0.2 and 5.6 eV on HSE06's scale below. No charge past ±4 was tried, nor past ±2 in a cell that differs from the clean one only by an O atom or an added H. r²SCAN relaxed the likeliest forms, and some that were built by rule, with the charge +2, +1, 0, −1 or −2. In each charge that it held, it also relaxed any new form among the lowest two that another learned potential found from those forms and 32 or more distortions. That search had two rounds, whose starts and forms are counted together, repeats included. The second had more and other distortions, and handed up to twice as many forms to r²SCAN. HSE06 relaxed the lowest of them and further starts, with the charge +1, 0 or −1. Each charge's lowest state was then solved again, in every functional, with a free spin and a search for lower electronic states. A charge counts only if it stays at the defect. Its periodic images are removed by this study's own solution of Komsa and Pasquarello's model, with a Gaussian charge and a fitted dipole between layers of calculated permittivity, lined up at the far atoms. As a check, HSE06 relaxed each state again in a cell of twice the area, without that search. A layer's band edges are calculated apart, in the same functional on a k-mesh, and lined up by the potential at its inner atoms. They are the bulk material's, and lack a thin layer's confinement, though a monolayer's are those of the lone sheet. A crystal's have r²SCAN's shift from spin–orbit coupling, which nothing else has, and a glass's lie in the tails of its bands. No energy has vibrations or temperature.", "known_errors": "Against 10 measured levels of dangling bonds at Si and SiC under SiO₂, HSE06 was 0.58 eV off on average (28% of the gap). That failed our check, as it did no better between like cases than predicting no change. On Si its +1/0 levels were on average 0.31 eV too low (28%), and its 0/−1 levels 0.13 eV too high (12%). On SiC those of a C adatom over a second-layer C, which may not be the measured centre, were 2.01 eV too high (62%). Against 46 measured levels of main-group defects in bulk crystals, placed in the middle of such stacks' channels, HSE06 gave a value for 43, and was 0.13 eV off on average (7% of the gap). That missed our marks, but beat predicting no change between like cases. Against 24 measured levels of transition metals placed likewise, HSE06 was 0.18 eV off on average (13% of the gap). That passed our check. Against 9 measured levels in insulators, which are less surely assigned, HSE06 gave a value for 7, and was 0.54 eV off on average (8% of the insulator's calculated gap), mostly too low. That missed our marks, but beat predicting no change between like cases. Against 36 measured valence offsets at insulators, HSE06 was 0.73 eV off on average (36% of their size), mostly too low. That missed our marks, but beat predicting no change between like cases. HSE06's isotropic hyperfine couplings were a median of 22% from 9 measured ones. That missed our marks, but beat predicting no change between like cases. This stack's HSE06 barrier for electrons from amorphous HfO₂ into amorphous Al₂O₃, as a mean over its interfaces, is 0.35 eV (126%) under the difference of their measured barriers on Si, and has the opposite sign, so which side's band edge is the higher is probably wrong here. A 4×4 k-mesh moved r²SCAN's formation energies of seven defects by up to 0.03 eV (about 1%) in a stack on Si that is 12 Å wide, and a Si vacancy's by 0.18 eV (about 5%) in one of 11 Å. The search for forms had one round unless the method says two, and it can miss a lower one, above all in a glass. After one round, a harder search put some charge over 0.1 eV lower in r²SCAN in 18 of 70 random defects, by 0.55 eV on average (19% of those formation energies) and up to 1.3. After two, a third round did so in 8 of 50 others, by 0.47 eV on average (23% of those formation energies) and up to 1.0. A state with fewer than two unpaired electrons had our DFT code's light search for lower electronic states, and its standard one lowered none of 180 such states. In 139 defects, VASP's r²SCAN levels on the same structures differed by 0.02 eV on average (0.8% of the first layer's HSE06 gap).", "notes": ["In HSE06's charge 0 the H is no atom or hydride, but still a proton on an anion, and each electron beyond charge +1 lies on the stack's own atoms beside it.", "In charge −1 it lies 4.4 Å into the amorphous HfO₂ from interface 1, amorphous HfO₂ under amorphous Al₂O₃.", "In HSE06 the conduction band of amorphous Al₂O₃ reaches into the gap of amorphous HfO₂, to 5.26 eV, so a level or a Fermi level over that lies in that band."], "conventions": "Edges, levels and orbitals count from each functional's own valence edge of amorphous HfO₂, where that layer comes nearest to the defect. A formation energy has the Fermi level there, and exchanges atoms with H₂ molecules. Atoms keep their numbers in the clean stack. The near atoms' places count from the defect's centre, with z across the layers. Each is at its periodic image nearest that, so a bond may cross the cell's edge. An IAO charge is an atom's charge in our DFT code's intrinsic atomic orbitals. A distortion includes any shift of whole layers against each other, which so small a cell can exaggerate.", "band_edges_eV": {"HSE06": {"amorphous HfO₂": {"valence": 0.0, "conduction": 5.55}, "amorphous Al₂O₃": {"valence": -0.18, "conduction": 5.26}}, "HISS": {"amorphous HfO₂": {"valence": 0.0, "conduction": 6.36}, "amorphous Al₂O₃": {"valence": -0.25, "conduction": 6.26}}, "TASK": {"amorphous HfO₂": {"valence": 0.0, "conduction": 5.32}, "amorphous Al₂O₃": {"valence": -0.13, "conduction": 5.99}}, "r²SCAN": {"amorphous HfO₂": {"valence": 0.0, "conduction": 4.44}, "amorphous Al₂O₃": {"valence": -0.12, "conduction": 4.26}}}, "lowest held charges as the Fermi level rises through the gap of amorphous HfO₂": {"HSE06": ["+1", "−1"], "HISS": ["+1", "−1"], "TASK": ["+1", "−1"], "r²SCAN": ["+1", "−1"]}, "charge_transition_levels": [{"charges": "+1/0", "eV": {"HSE06": 4.86, "HISS": 5.49, "TASK": 4.54, "r²SCAN": 4.03}, "against amorphous HfO₂": {"in the gap": ["HSE06", "HISS", "TASK", "r²SCAN"]}, "in_HSE06": {"both_charges_can_be_the_lowest": false, "from the edges of amorphous HfO₂, eV": {"over_valence": 4.86, "under_conduction": 0.69}, "from the edges of amorphous Al₂O₃, eV": {"over_valence": 5.04, "under_conduction": 0.4}, "at the fixed atoms of charge 0": {"vertical_level_eV": 3.72, "relaxation_energy_eV": 1.14}, "eV in a cell of twice the area": 4.83}}, {"charges": "+1/−1", "eV": {"HSE06": 4.15, "HISS": 4.79, "TASK": 3.54, "r²SCAN": 3.32}, "against amorphous HfO₂": {"in the gap": ["HSE06", "HISS", "TASK", "r²SCAN"]}, "in_HSE06": {"both_charges_can_be_the_lowest": true, "mass_weighted_distortion_angstrom_root_u": 9.8, "note": "The two charges differ in their bonds, so the distortion and any relaxation energy include that rebonding, which may have a barrier.", "from the edges of amorphous HfO₂, eV": {"over_valence": 4.15, "under_conduction": 1.4}, "from the edges of amorphous Al₂O₃, eV": {"over_valence": 4.33, "under_conduction": 1.11}, "eV in a cell of twice the area": 4.13}}, {"charges": "0/−1", "eV": {"HSE06": 3.44, "HISS": 4.09, "TASK": 2.54, "r²SCAN": 2.61}, "against amorphous HfO₂": {"in the gap": ["HSE06", "HISS", "TASK", "r²SCAN"]}, "in_HSE06": {"both_charges_can_be_the_lowest": false, "note": "The two charges differ in their bonds, so the distortion and any relaxation energy include that rebonding, which may have a barrier.", "from the edges of amorphous HfO₂, eV": {"over_valence": 3.44, "under_conduction": 2.11}, "from the edges of amorphous Al₂O₃, eV": {"over_valence": 3.62, "under_conduction": 1.82}, "at the fixed atoms of charge −1": {"vertical_level_eV": 0.55, "relaxation_energy_eV": 2.89}, "eV in a cell of twice the area": 3.43}}], "U = E(q+1) + E(q−1) − 2E(q), in eV, by q": {"0": {"HSE06": -1.42, "HISS": -1.4, "TASK": -2.0, "r²SCAN": -1.42}}, "charge_states": [{"charge": "+1", "formation_energy_eV": {"HSE06": -3.44, "HISS": -4.06, "r²SCAN": -2.61}, "in_HSE06": {"net_spin_moment_mu_B": 0, "atoms": [{"atom": "H251", "bonds_angstrom": {"O77": 0.999}, "iao_charge": 0.36}], "new_bonds_angstrom": {"O77–H251": 1.0}, "largest_move_of_a_host_atom_angstrom": {"within 5 Å": 0.2, "beyond": 0.18}, "included_correction_for_periodic_images_eV": 0.04, "near_atoms_angstrom": {"H251": [-0.05, 0.03, 0.01], "O77": [-0.1, -0.5, 0.86], "O57": [0.08, 0.73, -1.38], "O58": [-2.51, 0.12, -0.55], "O90": [-0.61, 2.55, 0.27], "Hf6": [1.3, 2.23, -0.55], "Hf33": [-1.92, -1.85, -0.12], "Hf4": [1.25, -2.17, 1.09], "Hf1": [0.85, -0.82, -2.49], "O97": [-0.97, -1.62, -2.02], "O213": [1.83, 1.6, 1.32], "O114": [1.98, -1.75, -0.9], "Hf8": [0.56, 0.74, 2.63], "Hf28": [-1.85, 1.79, -1.53], "O246": [-0.27, -3.1, -0.03], "O43": [2.69, 0.59, -1.82], "O41": [1.58, -1.02, 2.78]}}, "change of HSE06's formation energy in a cell of twice the area, eV": 0.03, "higher_forms_without_the_electronic_search": {"r²SCAN": [{"eV_higher": 0.51, "net_spin_moment_mu_B": 0, "new_bonds_angstrom": {"O90–H251": 0.98}, "broken_bonds_angstrom": {"Hf2–O50": 2.84}}]}}, {"charge": "0", "formation_energy_eV": {"HSE06": 1.42, "HISS": 1.42, "r²SCAN": 1.43}, "in_HSE06": {"net_spin_moment_mu_B": 1, "atoms": [{"atom": "H251", "bonds_angstrom": {"O77": 1.012}, "iao_charge": 0.35}, {"atom": "Hf7", "bonds_angstrom": {"O102": 2.059, "O84": 2.092, "O249": 2.099, "O193": 2.173, "O207": 2.233, "O109": 2.285, "O114": 2.764}, "iao_charge": 1.32, "iao_charge_in_the_clean_stack": 1.53}, {"atom": "Hf1", "bonds_angstrom": {"O97": 2.056, "O105": 2.09, "O57": 2.141, "O102": 2.164, "O114": 2.165, "O42": 2.33, "O43": 2.563}, "iao_charge": 1.41, "iao_charge_in_the_clean_stack": 1.55}], "new_bonds_angstrom": {"O77–H251": 1.01}, "largest_move_of_a_host_atom_angstrom": {"within 5 Å": 0.26, "beyond": 0.32}, "hirshfeld_spins": {"Hf7": 0.4, "Hf1": 0.28}, "hyperfine_couplings_MHz": [{"atom": "Hf7", "isotope": "Hf-177", "isotropic": 198.2, "principal_values": [184.7, 188.7, 221.3]}, {"atom": "Hf1", "isotope": "Hf-177", "isotropic": 59.5, "principal_values": [47.9, 53.9, 76.6]}, {"atom": "O42", "isotope": "O-17", "isotropic": -15.7, "principal_values": [-19.3, -14.2, -13.5]}, {"atom": "O114", "isotope": "O-17", "isotropic": -9.4, "principal_values": [-14.8, -6.9, -6.6]}], "localised_orbitals": [{"eV": 4.06, "spin": "up", "filling": 1.0, "share_on_the_near_atoms": 0.33, "largest_shares": {"Hf7": 0.33, "Hf1": 0.21, "O114": 0.06, "O42": 0.06}}], "included_correction_for_periodic_images_eV": -0.01, "near_atoms_angstrom": {"H251": [0.0, 0.0, 0.0], "O77": [-0.08, -0.51, 0.87], "O57": [0.12, 0.65, -1.35], "O58": [-2.49, 0.06, -0.55], "O90": [-0.57, 2.5, 0.28], "Hf6": [1.36, 2.18, -0.58], "Hf33": [-1.89, -1.89, -0.12], "Hf4": [1.28, -2.17, 1.09], "Hf8": [0.57, 0.74, 2.61], "O213": [1.86, 1.59, 1.32], "O114": [2.04, -1.69, -0.83], "O97": [-0.99, -1.67, -2.04], "Hf1": [0.89, -0.97, -2.52], "Hf28": [-1.77, 1.69, -1.5], "O246": [-0.23, -3.1, -0.01], "O43": [2.74, 0.65, -1.79], "O41": [1.59, -1.01, 2.8], "O105": [0.63, 0.32, -4.14], "O102": [2.73, -1.55, -3.5], "O42": [-0.06, -2.28, -4.2], "O249": [2.14, -4.59, -1.17], "Hf7": [2.9, -3.47, -2.77], "O84": [4.51, -2.78, -1.62], "O193": [1.88, -4.61, -4.32], "O109": [4.13, -3.4, -4.69], "O207": [4.02, -5.38, -2.98]}}, "change of HSE06's formation energy in a cell of twice the area, eV": 0.0, "higher_forms_without_the_electronic_search": {"HSE06": [{"eV_higher": 0.08, "net_spin_moment_mu_B": 1, "new_bonds_angstrom": {"O57–H251": 1.04}}], "r²SCAN": [{"eV_higher": 0.06, "net_spin_moment_mu_B": 1, "new_bonds_angstrom": {"O57–H251": 1.05}}, {"eV_higher": 1.0, "net_spin_moment_mu_B": 1, "new_bonds_angstrom": {"Hf8–H251": 2.05}}]}}, {"charge": "−1", "formation_energy_eV": {"HSE06": 4.86, "HISS": 5.51, "r²SCAN": 4.04}, "in_HSE06": {"net_spin_moment_mu_B": 0, "atoms": [{"atom": "H251", "bonds_angstrom": {"Hf8": 2.058, "Hf40": 2.156, "Hf31": 2.289}, "bond_angles_degrees": [93.6, 114.2, 143.8], "iao_charge": -0.29}], "new_bonds_angstrom": {"Hf8–H251": 2.06, "Hf31–H251": 2.29, "Hf40–H251": 2.16}, "largest_move_of_a_host_atom_angstrom": {"within 5 Å": 0.54, "beyond": 0.14}, "localised_orbitals": [{"eV": 0.98, "spin": "both", "filling": 1.0, "share_on_the_near_atoms": 0.86, "largest_shares": {"H251": 0.36, "O90": 0.21, "O179": 0.09}}], "included_correction_for_periodic_images_eV": 0.06, "near_atoms_angstrom": {"O77": [-0.1, -0.67, 0.78], "O57": [0.12, 0.83, -1.49], "H251": [-1.41, 1.3, 1.4], "Hf8": [0.29, 0.66, 2.37], "Hf33": [-1.77, -1.78, -0.06], "O58": [-2.53, 0.11, -0.57], "Hf6": [1.35, 2.22, -0.57], "Hf4": [1.25, -2.18, 1.05], "Hf1": [0.9, -0.77, -2.45], "O97": [-0.91, -1.6, -2.02], "O213": [1.79, 1.61, 1.31], "Hf28": [-1.78, 1.75, -1.52], "O90": [-0.53, 2.87, -0.03], "O114": [2.07, -1.85, -0.99], "O246": [-0.22, -3.18, -0.03], "O41": [1.5, -0.99, 2.73], "O43": [2.69, 0.55, -1.83], "Hf31": [-3.62, 0.81, 1.03], "Hf40": [-1.76, 3.42, 1.51]}}, "change of HSE06's formation energy in a cell of twice the area, eV": -0.01, "higher_forms_without_the_electronic_search": {"HSE06": [{"eV_higher": 0.07, "net_spin_moment_mu_B": 0, "new_bonds_angstrom": {"Hf1–H251": 2.04, "Hf3–O199": 2.54, "Hf4–O234": 2.36, "Hf4–H251": 1.93, "Hf6–H251": 2.3, "Hf11–O57": 2.18, "Hf37–O219": 2.23}, "broken_bonds_angstrom": {"Hf2–O50": 2.84, "Hf4–O53": 3.05, "Hf4–O54": 3.17, "Hf6–O43": 2.95, "Hf6–O92": 2.98, "Hf11–O61": 3.23, "Hf11–O113": 3.47, "Hf20–O194": 3.05}}], "r²SCAN": [{"eV_higher": 0.08, "net_spin_moment_mu_B": 0, "new_bonds_angstrom": {"Hf1–H251": 2.04, "Hf3–O199": 2.51, "Hf4–O234": 2.36, "Hf4–H251": 1.92, "Hf6–H251": 2.31, "Hf11–O57": 2.19, "Hf37–O219": 2.23}, "broken_bonds_angstrom": {"Hf4–O53": 3.03, "Hf4–O54": 3.17, "Hf6–O43": 2.93, "Hf6–O92": 2.98, "Hf11–O61": 3.24, "Hf11–O113": 3.45, "Hf20–O194": 3.05}}, {"eV_higher": 0.14, "net_spin_moment_mu_B": 0, "new_bonds_angstrom": {"Hf6–H251": 1.91, "Hf8–O90": 2.25, "Hf8–H251": 1.99}}, {"eV_higher": 0.4, "net_spin_moment_mu_B": 0, "new_bonds_angstrom": {"Hf6–O77": 2.42, "Hf19–O215": 2.15, "Hf22–O53": 2.42, "Hf27–H251": 1.9, "Hf33–H251": 1.88}, "broken_bonds_angstrom": {"Hf6–O92": 2.93, "Hf19–O234": 2.87, "Hf27–O192": 3.12, "Hf33–O77": 3.26, "Hf33–O215": 3.19}}, {"eV_higher": 0.76, "net_spin_moment_mu_B": 0, "new_bonds_angstrom": {"Hf6–O77": 2.21, "Hf8–O90": 2.29, "Hf11–O57": 2.26, "Hf28–O97": 2.62, "Hf28–H251": 2.0, "Hf33–H251": 1.96, "Hf36–O184": 2.17, "Hf37–O219": 2.51}, "broken_bonds_angstrom": {"Hf6–O92": 2.9, "Hf11–O61": 3.13, "Hf11–O113": 3.46, "Hf28–O90": 2.95, "Hf28–O184": 3.28, "Hf33–O77": 3.48, "Hf36–O52": 3.24}}, {"eV_higher": 1.89, "net_spin_moment_mu_B": 0, "new_bonds_angstrom": {"Hf9–O249": 2.4, "O77–H251": 1.04}}]}}], "charges_tried_and_not_held": {"r²SCAN": {"+2": "the charge or a change of bonds went elsewhere in the stack", "−2": "an electron lay in the stack's own empty states, wholly or in part"}}, "agreement_of_the_functionals": {"formation_energies_of_one_sign": "3 of 3"}, "run_times": ["r²SCAN relaxation in our DFT code, 28 runs (250 to 251 atoms): 68 to 846 s each on 16 vCPUs (AMD EPYC, Intel Xeon, Intel Xeon 6975P-C).", "search of the defect's forms with the learned potential PET-MAD, 2 runs (251 atoms): 250 to 508 s each on 16 vCPUs (AMD EPYC).", "r²SCAN single point with a search for lower states in our DFT code, 4 runs (250 to 251 atoms): 233 to 482 s each on 16 vCPUs (AMD EPYC, Intel Xeon).", "r²SCAN rough single points on the proposed forms in our DFT code, 8 runs (251 atoms): 93 to 460 s each on 16 vCPUs (AMD EPYC, Intel Xeon, Intel Xeon 6975P-C).", "r²SCAN relaxation in our DFT code, 2 runs (251 atoms): 16 to 26 s each on one H100.", "relaxations with a learned potential, and not DFT, 6 runs (251 atoms): 8 to 18 s each on one shared H100.", "HSE06 relaxation in our DFT code, 5 runs (250 to 251 atoms): 473 to 1,062 s each on 16 vCPUs (AMD EPYC, AMD EPYC 9755, Intel Xeon).", "HSE06 single point with a search for lower states in our DFT code (250 atoms): 50 s on one H200.", "HSE06 relaxation in our DFT code, 2 runs (251 atoms): 750 to 1,190 s each on 32 vCPUs (AMD EPYC, Intel Xeon).", "HSE06 single point with a search for lower states in our DFT code, 5 runs (251 atoms): 1,033 to 1,719 s each on 32 vCPUs (AMD EPYC, Intel Xeon).", "HISS single point with a search for lower states in our DFT code, 3 runs (251 atoms): 1,044 to 1,435 s each on 32 vCPUs (AMD EPYC).", "HISS single point with a search for lower states in our DFT code (250 atoms): 88 s on one H200.", "TASK single point with a search for lower states in our DFT code, 4 runs (250 to 251 atoms): 205 to 470 s each on 16 vCPUs (AMD EPYC, Intel Xeon).", "HSE06 relaxation in our DFT code (500 atoms): 27 s on one H200.", "HSE06 relaxation in our DFT code, 3 runs (501 atoms): 51 to 111 s each on one H100."]}